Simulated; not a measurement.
{"material": "amorphous Fe₇₂B₂₀Ta₈", "nominal_atomic_percent": {"B": 20.0, "Fe": 72.0, "Ta": 8.0}, "how_its_cells_were_made": "The learned potential PET-OMat-S 1.0 cooled 4 melts of about 100 atoms (starting temperature 3400 to 4300 K) at 94 to 120 K/ps, with its pressure corrected to DFT's, to 45% of their starting temperature, and then to 300 K in a few ps. VASP, in r²SCAN at one k-point, with collinear spin from a ferromagnetic start, then relaxed each glass's atoms and volume at 0 K. So fast a quench leaves more disorder than a real glass has, and the composition may really crystallise or unmix.", "cell": "Number 3 of 4. One cell's values scatter about the glass's.", "atoms_in_the_cell": {"B": 20, "Fe": 72, "Ta": 8}, "structure": {"method": "A learned potential's quench, relaxed in r²SCAN by VASP.", "cubic_cell_side_angstrom": 10.333, "positions_angstrom": {"B": [[3.87, 9.23, 8.62], [1.25, 7.64, 9.4], [9.72, 2.27, 2.46], [5.72, 3.71, 7.35], [7.16, 9.16, 7.52], [1.52, 4.62, 3.82], [9.59, 0.26, 5.19], [4.39, 4.92, 7.45], [7.45, 3.76, 10.27], [2.49, 1.7, 5.96], [6.83, 1.43, 2.11], [2.38, 8.45, 2.26], [5.27, 5.43, 1.2], [5.0, 6.6, 10.21], [4.8, 9.01, 4.67], [0.77, 4.85, 6.75], [8.33, 4.99, 3.43], [8.2, 8.01, 4.93], [9.52, 6.08, 0.65], [4.72, 6.53, 6.64]], "Fe": [[6.75, 9.72, 1.37], [7.41, 3.71, 5.01], [3.1, 0.71, 9.91], [1.04, 3.17, 5.77], [1.68, 6.76, 3.41], [6.05, 7.27, 1.65], [4.56, 2.61, 9.02], [8.61, 5.32, 9.04], [6.23, 7.82, 5.95], [8.11, 1.53, 3.97], [8.55, 9.55, 3.3], [9.52, 7.48, 9.44], [10.32, 3.67, 8.25], [0.91, 1.3, 1.02], [1.49, 7.78, 6.05], [0.35, 1.0, 3.72], [10.1, 5.11, 2.42], [9.3, 1.46, 9.14], [4.45, 8.97, 2.51], [7.66, 3.26, 8.14], [2.95, 2.94, 4.35], [0.82, 7.29, 1.15], [0.39, 6.53, 7.67], [5.62, 7.95, 8.21], [1.89, 9.17, 8.11], [7.09, 7.09, 9.76], [3.43, 2.79, 1.38], [3.61, 0.66, 7.43], [0.51, 9.29, 2.43], [3.89, 2.99, 6.58], [7.6, 6.09, 5.01], [3.7, 8.45, 6.46], [7.66, 5.41, 1.16], [6.66, 5.57, 7.2], [5.56, 0.2, 9.01], [6.02, 0.19, 3.73], [5.19, 4.73, 5.33], [5.72, 3.46, 1.13], [7.15, 1.7, 10.29], [4.99, 0.95, 1.12], [3.77, 4.84, 2.94], [6.28, 5.25, 3.14], [1.83, 3.05, 9.99], [7.87, 3.27, 2.31], [7.73, 9.92, 5.61], [2.52, 8.92, 0.31], [1.37, 0.05, 5.76], [3.91, 0.6, 4.93], [2.35, 4.3, 8.05], [0.03, 5.86, 4.98], [3.7, 4.78, 10.28], [6.59, 8.19, 3.65], [7.88, 9.55, 9.53], [9.2, 2.0, 6.34], [8.86, 0.73, 1.41], [1.89, 4.9, 1.5], [2.58, 8.87, 4.3], [5.51, 10.01, 6.5], [8.63, 8.24, 1.21], [3.49, 6.84, 1.42], [7.43, 0.9, 7.73], [8.38, 7.35, 7.12], [9.7, 3.51, 4.17], [4.54, 6.93, 4.18], [9.03, 7.05, 3.17], [1.31, 2.97, 2.65], [4.89, 8.68, 0.05], [1.0, 5.56, 9.8], [6.13, 1.95, 6.03], [5.93, 4.84, 9.35], [9.01, 4.72, 6.57], [10.17, 8.63, 4.76]], "Ta": [[1.31, 1.49, 8.03], [5.36, 2.63, 3.55], [3.29, 6.83, 8.61], [9.71, 3.49, 0.43], [2.82, 0.64, 2.63], [2.72, 5.53, 5.69], [0.17, 9.68, 10.11], [9.67, 9.59, 7.36]]}}, "density": {"method": "The volume that VASP's r²SCAN gave after the learned potential's quench.", "known_error": "Against 31 measured amorphous metals it was 3% high on average, and its root-mean-square error in a change was 9%.", "g_per_cm3": 8.56}}